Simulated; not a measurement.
{"step": "Al(C2H5)2* + RuCl4* → Al(C2H5)2Cl* + RuCl3*", "face": "RuAl(110)", "about": "Part of a network of reactions for the thermal atomic layer deposition of RuAl on itself. The slab was cut from the crystal at rev-vdW-DF2's lattice (a = 2.993 Å), and is 6.3 Å thick, with its lowest 50% of atoms held and Al and Ru outermost. In rev-vdW-DF2 its surface energy is 42% above that of the lowest face that was tried, (100), at chemical potentials midway between those of the film's equilibria with its two neighbouring solids. In rev-vdW-DF2's tests of this slab with Cl, CO and an adatom, a finer k-mesh than the energies' moved an energy of adsorption by up to 0.007 eV (0.4%), a wider cell (where the site was the same) by 0.01 eV (0.6%), and more held layers by 0.05 eV (2.7%), where the percentages are of those energies' mean size. The clean slab has no moment in rev-vdW-DF2, but r²SCAN+rVV10 has a magnetic state that is 1 meV an atom lower, which isn't used.", "method": "Plane-wave PAW DFT in our DFT code. rev-vdW-DF2 made the structures and vibrations, from starts that learned potentials proposed, and r²SCAN+rVV10, optB88-vdW and RPBE are single points on those structures. optB88-vdW is close kin to rev-vdW-DF2, so their agreement shows little, and RPBE has no dispersion, so it binds large fragments too weakly. A star marks what is adsorbed. Each fragment is alone in its cell on a clean face, where a film that grows is crowded and rough. Energies are electronic, with no zero-point energy unless they say so. The slab is Al56Ru56, with its lowest 56 atoms held, in a cell of 1.77 nm² by 25 Å, with a dipole correction. Its k-mesh is 2×2 shifted for structures and 3×3 shifted for energies, which are extrapolated from a Gaussian smearing of 0.2 eV. Each energy had a search for lower electronic states. rev-vdW-DF2's also tested for a magnet, and the other methods have spin only where it found one. Wavenumbers are with the slab held still, so by the reduced mass the stretch of a bond to one of its atoms is too low, by up to about half where that atom is much the lighter. Reactants and products are each at their lowest found, and apart, from runs that aren't among those timed here. For a metal complex that any cycle doses, a whole silane, H2, O2, O3 and N2O, that is only among the forms in which it lands from the gas. Atoms count as bonded within 1.22 times the sum of their covalent radii plus 0.1 Å, and hollows of different stacking aren't told apart.", "search": "The learned potential PET-MAD began 18 scans and 40 guesses with the bonds half made, and refined the lowest, which it also tried at 24 other places. Another learned potential climbed from 32 copies of the lowest tops. DFT tried 2 of the lowest paths, and a lower one may exist. Moves between sites and conformers are taken to be faster than the step. One calculator jumped between all these structures, which is the likely cause of any warning on its trajectory's energy.", "known_errors": ["Against 15 barriers of small molecules on Ru, Rh, Ir and NiAl, derived from measurements (three are those of functionals that match molecular beams, one of them RPBE), the mean absolute error was 0.41 eV (46% of the mean size) in rev-vdW-DF2, 0.50 (55%) in r²SCAN+rVV10, 0.35 (39%) in optB88-vdW and 0.16 (18%) in RPBE. On average rev-vdW-DF2 put the 7 from the gas 0.56 eV (77%) too low, the 5 splittings on the surface 0.29 eV (31%) too low and the 3 recombinations 0.28 eV (22%) too high. In rev-vdW-DF2, 29 differences between them of over 0.2 eV (0.87 on average) were 58% off, and 86% had the right sign. So rev-vdW-DF2 missed our pass mark (0.2 eV and 25%, with differences under 50% off and 85% right in sign). RPBE met it. Trends between faces are barely tested. No measured case had a halogen, a precursor or a large ligand, or was on Mo or a silicide.", "In all 26 whole reactions that were checked against tabulated enthalpies (of metal halides, carbonyls and RuO₄), all four methods put the way from the gaseous precursor to the film too far uphill, by a mean 1.6 to 1.9 eV a molecule (47% to 57% of the mean size). Their spread doesn't show this error, and how it's shared among the steps is unknown.", "A random 162 steps were searched again on PET-MAD alone, about three times as hard and from another seed. In rev-vdW-DF2 its top was over 0.1 eV lower (about 14% of a typical barrier) in 24, and that much higher in 11. Only 10 of the lower ones were converged saddles that lead to the products, and those were at most 0.5 eV lower.", "As a test of the program alone, VASP made r²SCAN+rVV10 single points on the same structures for 1099 steps of smaller fragments without spin. Its barriers differed from our DFT code's by a mean 0.004 eV (0.6% of their mean size), and by at most 0.03."], "outcome": "The top is a saddle that was converged on DFT's forces, with a negative curvature along its mode. DFT relaxations from its two sides gave the structures before and after it. Those could stop at 0.05 eV/Å, so either may be a shelf and no true minimum.", "top_above_the_reactants_eV": {"rev-vdW-DF2": 0.51, "r²SCAN+rVV10": 0.46, "optB88-vdW": 0.55, "RPBE": 0.87, "range": "0.41 eV, 69% of their mean size (0.09 eV without RPBE)"}, "reaction_energy_eV": {"rev-vdW-DF2": 0.17, "r²SCAN+rVV10": 0.14, "optB88-vdW": 0.21, "RPBE": 0.49, "range": "0.35 eV, 139% of their mean size (0.07 eV without RPBE)", "signs": "agree"}, "rates": {"about": "By transition-state theory, at kT/h over the highest in free energy of the top and the two sides, with no tunnelling, diffusion or count of equivalent paths. Where two fragments meet, a constant is per site, and is to be multiplied by both coverages. The adsorbate's atoms vibrate harmonically on a rigid slab, with imaginary modes and those under 50 cm⁻¹ raised to that, which understates the entropy of what is loosely bound.", "°C": [200, 300, 400], "forward": {"rev-vdW-DF2_zero_point_change_to_the_top_eV": -0.06, "rev-vdW-DF2_prefactor_over_the_top_at_300_°C_per_s": "2.8e+12", "log10_rate_constant_per_s": {"rev-vdW-DF2": [7.6, 8.4, 9.1], "r²SCAN+rVV10": [8.1, 8.9, 9.5], "optB88-vdW": [7.2, 8.1, 8.8], "RPBE": [3.7, 5.3, 6.4], "range": [4.4, 3.6, 3.1], "range_without_RPBE": [0.9, 0.8, 0.7]}}, "backward": {"rev-vdW-DF2_zero_point_change_to_the_top_eV": 0.0, "rev-vdW-DF2_prefactor_over_the_top_at_300_°C_per_s": "7.6e+12", "log10_rate_constant_per_s": {"rev-vdW-DF2": [9.3, 9.9, 10.4], "r²SCAN+rVV10": [9.5, 10.1, 10.5], "optB88-vdW": [9.3, 9.9, 10.4], "RPBE": [8.8, 9.5, 10.0], "range": [0.7, 0.6, 0.5], "range_without_RPBE": [0.2, 0.2, 0.1]}}}, "in_rev-vdW-DF2": {"apart": {"Al(C2H5)2*": "Al to 2 Al and 2 Ru; C to 1 Ru", "RuCl4*": "Ru to 1 Al; Cl to 1 Ru (×4)", "Al(C2H5)2Cl*": "Al to 1 Al and 2 Ru; C to 1 Ru; Cl to 1 Ru", "RuCl3*": "Ru to 2 Al and 2 Ru; Cl to 1 Ru; Cl to 2 Ru (×2)"}, "along_the_path": {"before": {"eV_against_the_top_on_the_structures_mesh": -0.06, "parting_Ru16–Cl19_Å": 2.43, "forming_Al1–Cl19_Å": 2.94, "bonded": "Al to 1 Al and 2 Ru; C to 1 Ru; Ru to 2 Al and 2 Ru; Cl to 2 Ru (×2); Cl to 1 Ru; Cl to 1 Al and 1 Ru"}, "top": {"eV_against_the_top_on_the_structures_mesh": 0.0, "parting_Ru16–Cl19_Å": 2.73, "forming_Al1–Cl19_Å": 2.56, "bonded": "Al to 1 Al and 2 Ru; C to 1 Ru; Ru to 2 Al and 2 Ru; Cl to 2 Ru (×2); Cl to 1 Ru; Cl to 1 Al and 1 Ru"}, "after": {"eV_against_the_top_on_the_structures_mesh": -0.28, "parting_Ru16–Cl19_Å": 3.65, "forming_Al1–Cl19_Å": 2.24, "bonded": "Al to 1 Al and 2 Ru; C to 1 Ru; Ru to 2 Al and 2 Ru; Cl to 2 Ru (×2); Cl to 1 Ru (×2)"}}, "at_the_top": {"bonds_to_the_slab_Å": {"Al1–Ru(s)": [2.49, 2.55], "Al1–Al(s)": [2.69], "C9–Ru(s)": [2.35], "Ru16–Al(s)": [2.54, 2.54], "Ru16–Ru(s)": [2.85, 2.86], "Cl17–Ru(s)": [2.44, 2.6], "Cl18–Ru(s)": [2.45, 2.57], "Cl19–Ru(s)": [2.57], "Cl20–Ru(s)": [2.5], "Cl20–Al(s)": [2.8]}, "own_bonds_Å": {"Al1–C2": 1.99, "C2–C5": 1.53, "Al1–C9": 2.17, "Al1–H11": 2.0, "C9–C12": 1.53, "Ru16–Cl17": 2.4, "Ru16–Cl18": 2.41, "Al1–Cl19": 2.56, "Ru16–Cl19": 2.73, "Ru16–Cl20": 2.43}, "bader_charge_e": -1.32, "bader_charges_e": {"Al1": 1.99, "C2": -0.64, "C5": 0.02, "C9": -0.47, "C12": 0.04, "Ru16": -0.07, "Cl17": -0.46, "Cl18": -0.46, "Cl19": -0.63, "Cl20": -0.48}, "work_function_eV": {"clean": 4.91, "with_it": 4.64}, "d_band_centre_of_the_bonded_atoms_when_clean_eV": -0.83, "largest_move_of_a_slab_atom_Å": 0.25, "wavenumbers_cm-1": "111i 56 66 71 72 76 85 102 109 124 132 134 144 153 155 167 178 184 189 214 221 233 244 256 264 266 285 303 408 549 581 596 883 894 926 950 984 990 1145 1171 1206 1214 1316 1348 1376 1383 1404 1412 1427 1431 2638 2645 2851 2913 2936 2942 2955 2960 2990 2996", "structure_Å": "Al1 0.00 0.00 2.07; C2 -1.00 1.00 3.46; H3 -0.89 0.46 4.42; H4 -0.48 1.97 3.59; C5 -2.49 1.23 3.19; H6 -2.97 1.85 3.95; H7 -2.64 1.78 2.21; H8 -3.04 0.28 3.11; C9 2.12 0.16 2.48; H10 2.92 -0.59 2.38; H11 1.53 -0.37 3.29; C12 2.67 1.44 3.12; H13 3.07 1.27 4.13; H14 3.50 1.83 2.50; H15 1.92 2.24 3.17; Ru16 -2.09 -4.75 1.92; Cl17 -4.33 -3.94 2.10; Cl18 0.20 -5.50 2.10; Cl19 -1.07 -2.28 2.50; Cl20 -2.92 -7.00 2.28; Al(s) -0.84 1.30 -0.13; Ru(s) 1.60 0.43 0.21; Ru(s) -0.97 -1.33 0.11; Al(s) -0.90 -3.86 -0.15; Al(s) -3.28 -5.64 -0.14; Ru(s) -0.75 -6.45 0.04; Ru(s) -3.39 -3.05 0.04; Ru(s) -5.75 -4.73 0.07; Ru(s) 1.59 -4.77 0.07; Ru(s) -3.23 -8.18 0.10"}}, "notes": ["Whatever has over nine atoms other than H is in a wider cell than the rest. Each energy is taken against its own cell's clean slab."], "run_times": ["a search for a fragment's poses with the learned potential PET-MAD (127 atoms): 1,503 s on 16 vCPUs (Intel Xeon).", "a search for a step's saddles with the learned potential PET-MAD (132 atoms): 2,447 s on 16 vCPUs (AMD EPYC).", "rev-vdW-DF2 search for a saddle and its ends in our DFT code, with the learned potential PET-MAD choosing the steps, 2 runs (132 atoms): 949 to 1,377 s each on 16 vCPUs (AMD EPYC).", "rev-vdW-DF2 relaxation of a slab in our DFT code (112 atoms): 59 s on 16 vCPUs (Intel Xeon).", "rev-vdW-DF2 single point on a slab in our DFT code, with a search for lower electronic states, 3 runs (112 to 132 atoms): 43 to 1,091 s each on 16 vCPUs (AMD EPYC, Intel Xeon).", "r²SCAN+rVV10 single point on a slab in our DFT code, with a search for lower electronic states, 2 runs (112 to 132 atoms): 177 to 436 s each on 16 vCPUs (AMD EPYC, Intel Xeon).", "optB88-vdW single point on a slab in our DFT code, with a search for lower electronic states, 2 runs (112 to 132 atoms): 109 to 302 s each on 16 vCPUs (AMD EPYC, Intel Xeon).", "RPBE single point on a slab in our DFT code, with a search for lower electronic states, 2 runs (112 to 132 atoms): 69 to 114 s each on 16 vCPUs (AMD EPYC, Intel Xeon).", "searches for saddles and their ends with a learned potential, and not DFT (132 atoms): 19 s on one shared H100.", "rev-vdW-DF2 force constants of an adsorbate by finite differences in our DFT code, 4 runs (132 atoms): 1,126 to 1,933 s each on 16 vCPUs (AMD EPYC, Intel Xeon)."]}